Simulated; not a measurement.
{"formula": "La4IrTe2Se", "space_group": "P2/m", "property": "plasma frequency and Fermi velocity", "method": {"name": "r²SCAN+rVV10", "program": "The DFT code and BoltzTraP2 26.3.1", "known_error": "In our tests on 28 metals, its plasma frequencies missed the measured ones by 13% in the median and were mostly too high, most of all in the magnets Fe and FeSn, at 1.7 and 2.6 times the measured."}, "notes": ["BoltzTraP2 interpolated the bands from 612 irreducible k-points. The sums over the Fermi surface are at 300 K, without spin–orbit coupling. The plasma frequency is Drude's, unscreened. All electrons are taken to have one mean free path λ, which isn't calculated. Correlations that make electrons heavier are left out."], "structure": {"cell": {"a": 7.733, "b": 4.303, "c": 7.883, "beta": 109.33}, "sites": [["La", "2m", 0.2522, 0, 0.7715], ["La", "2n", 0.2149, 0.5, 0.2063], ["Ir", "1a", 0, 0, 0], ["Te", "1f", 0, 0.5, 0.5], ["Te", "1g", 0.5, 0, 0.5], ["Se", "1e", 0.5, 0.5, 0]], "relaxed_in": "r²SCAN+rVV10", "starting_structure": "a calculated one from the Alexandria database"}, "values": {"plasma_frequency_eV": 2.28, "rms_fermi_velocity_1e5_m_per_s": 2.92, "resistivity_times_mean_free_path_1e-16_ohm_m2": 29.1, "lowest_plasma_frequency_eV": 1.84, "highest_plasma_frequency_eV": 2.65, "resistivity_times_mean_free_path_along_best_axis_1e-16_ohm_m2": 21.8, "resistivity_times_mean_free_path_along_worst_axis_1e-16_ohm_m2": 40.7}, "ground_state": {"method": "r²SCAN+rVV10", "program": "dft", "energy_above_hull_meV_per_atom": 11, "magnetic_order": "none"}, "notes_on_the_results": {"notes": ["The plasma frequency is 2.65 eV along b, 2.28 at 13° from the normal to the ab plane and 1.84 at 13° from a, with a root mean square of 2.28. On their own k-mesh, these sums have 0.72 states per eV and atom at the Fermi level.", "The resistivity times λ is 21.8 × 10⁻¹⁶ Ω m² along b, 30.7 at 4° from the normal to the ab plane and 40.7 at 4° from a, with a harmonic mean of 29.1."]}, "run_times": {"this_property": ["r²SCAN+rVV10 single point with band energies, 5 runs (8 atoms, 180 k-points): from 14 s (bands at 91 k-points) to 27 s (bands at 320 k-points) on 16 vCPUs (AMD EPYC), summing to 1.9 min.", "BoltzTraP2, band interpolation and Boltzmann transport, 3 runs (8 atoms, 4 bands): from 3 s (91 irreducible k-points) to 4 s (612 irreducible k-points) on 4 vCPUs (AMD EPYC), summing to 10 s.", "Together these used 32 vCPU-minutes."]}}